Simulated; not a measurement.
{"formula": "Zr3FeGe2", "space_group": "Pnma", "property": "magnetic ground state among collinear orders", "method": {"name": "r²SCAN", "program": "dft", "known_error": "On metals of V to Ni other than oxides and halides in our tests, it told rightly whether a magnet has a net moment or is an antiferromagnet in 82 of 96, made strong magnets' net moments 14% too large on average, and gave moments to 13 of 22 that have no magnetic order. Its competing phases and elements may have used any of our builds. Put on one zero, their energies agreed within 0.13 meV per atom in nine of ten, but about one magnetic run in fifty ended in another state."}, "notes": ["The moments are spins alone, and a site's is that within a sphere whose radius is about 0.4 of its atom's shortest bond.", "A label such as Zr2 counts that element's sites, in the structure's order.", "r²SCAN puts the magnetic metals Cr, Fe and Co too low in energy beside many of their compounds, so one that has been made can seem unstable, most of all where that element is among its competing phases.", "Plain r²SCAN's moments in the antiferromagnetic metals that we tested were about right where the measured ones are large, but 1 to 2 μB too high where those are about 2 μB or less. Plain r²SCAN also gives moments, small or large, to many metals that have no magnetic order."], "caution": "Some of these results are doubtful; see the notes after them.", "structure": {"cell": {"a": 10.821, "b": 3.963, "c": 10.397}, "sites": [["Zr", "4c", 0.048, 0.25, 0.1268], ["Zr", "4c", 0.2175, 0.25, 0.8048], ["Zr", "4c", 0.3726, 0.25, 0.0679], ["Fe", "4c", 0.1328, 0.25, 0.3668], ["Ge", "4c", 0.3119, 0.25, 0.5106], ["Ge", "4c", 0.4852, 0.25, 0.816]], "relaxed_in": "r²SCAN", "starting_structure": "a guess, made by putting other elements into a known structure and scaling its cell"}, "values": {"magnetic_order": "antiferromagnetic", "kind_of_order_is_decided_in_this_method": true, "net_moment_μB_per_formula_unit": 0.0, "site_moments_μB": {"Zr2": [0.15, -0.15], "Zr3": [0.11, -0.11], "Fe": [2.07, -2.07]}, "list_of_orders": [{"order": "the ground state's order (spins opposed in none of the Fe–Fe pairs at 3.95 Å, all at 4.51 Å and none at 5.92 Å)", "energy_meV_per_magnetic_atom": -49}, {"order": "spins opposed in none of the Fe–Fe pairs at 3.95 Å, none at 4.51 Å and half at 5.92 Å", "energy_meV_per_magnetic_atom": -33}, {"order": "spins opposed in none of the Fe–Fe pairs at 3.95 Å, half at 4.51 Å and half at 5.92 Å", "energy_meV_per_magnetic_atom": -25}, {"order": "spins opposed in none of the Fe–Fe pairs at 3.95 Å, none at 4.51 Å and all at 5.92 Å", "energy_meV_per_magnetic_atom": -21}, {"order": "spins opposed in all of the Fe–Fe pairs at 3.95 Å, half at 4.51 Å and all at 5.92 Å", "energy_meV_per_magnetic_atom": -12.9}, {"order": "parallel spins", "energy_meV_per_magnetic_atom": 0}]}, "ground_state": {"method": "r²SCAN", "program": "dft", "energy_above_hull_meV_per_atom": 104}, "notes_on_the_results": {"notes": ["By their coarse meshes of k-points, the list's energies can be several meV off.", "Spins are parallel out to 3.96 Å, and opposed in all of the Fe–Fe pairs at 4.46 Å and in none at 5.93 Å. The spins form alternating (100) layers, 2.5 to 2.9 Å apart.", "This is the lowest state found from 16 collinear starts. The list's distances and energies, per Fe, are from rougher runs with fewer k-points, on the structure relaxed from parallel spins. With the two compared states relaxed and with the full k-points, this state lies 53 meV per Fe below parallel spins. The list leaves out further states, from −18.1 up."]}}